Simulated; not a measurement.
{"formula": "CuZrF6·4H2O", "space_group": "P2_1/c", "property": "band gap and magnetic moments under pressure", "method": {"name": "r²SCAN+rVV10, from cells of slightly less and more volume with the shape and atoms relaxed, at 0 K", "program": "dft", "known_error": "In our tests of r²SCAN on nine mostly stiff crystals without moments, the gap's dE/d ln V was on average 1.0 eV from the measured one and its dE/dP 7 meV per GPa, though a soft crystal's error per GPa can be many times that, and those tests say nothing of a magnet's slopes."}, "notes": ["Its molecules, chains or layers are only weakly bound to one another, so the modulus, and any slope per GPa, is rough.", "The remaining notes are on the crystal's structure and ground state.", "Without a U, the gap in r²SCAN+rVV10 of a compound with moments on an open d shell can be several times too narrow.", "r²SCAN+rVV10 can choose the wrong magnetic order, or give one to a crystal that really has none."], "caution": "Some of these results are doubtful; see the notes after them.", "structure": {"cell": {"a": 5.457, "b": 9.867, "c": 7.473, "beta": 104.26}, "sites": [["Cu", "2a", 0, 0, 0], ["Zr", "2d", 0.5, 0, 0.5], ["O", "4e", 0.1179, 0.1596, 0.8887], ["O", "4e", 0.2491, 0.6214, 0.4302], ["H", "4e", 0.2139, 0.22, 0.9843], ["H", "4e", 0.2214, 0.1485, 0.7995], ["H", "4e", 0.2252, 0.6322, 0.2968], ["H", "4e", 0.238, 0.7125, 0.4796], ["F", "4e", 0.2574, 0.0617, 0.2704], ["F", "4e", 0.2375, 0.6245, 0.0626], ["F", "4e", 0.3825, 0.1553, 0.6363]], "relaxed_in": "r²SCAN+rVV10", "starting_structure": "a calculated one from the Materials Project"}, "values": {"gap_slope_with_pressure_meV_per_GPa": -29.7, "gap_slope_with_log_volume_eV": 0.57, "least_direct_gap_slope_with_log_volume_eV": 0.5, "log_moment_slope_with_log_volume": -0.01, "hydrostatic_bulk_modulus_GPa": 19.1}, "ground_state": {"method": "r²SCAN+rVV10", "program": "dft", "energy_above_hull_meV_per_atom": 8, "band_gap_eV": 1.66, "magnetic_order": "ferromagnetic", "kind_of_order_is_decided_in_this_method": false}, "notes_on_the_results": {"notes": ["With 2% less and more volume (steps of 0.02 in ln V), and the shape and atoms relaxed, in the same magnetic order, the pressure changes by +0.40 and −0.36 GPa, which is a bulk modulus of 19.1 GPa. Each 1% of volume changes a by 0.61%, b by 0.15% and c by 0.15%, and the angles too.", "The r²SCAN+rVV10 gap changes by −10 meV when squeezed and by +12 meV when stretched, so dE/d ln V is 0.57 eV and dE/dP is −29.7 meV per GPa.", "The least direct gap changes by −9 meV when squeezed and by +11 meV when stretched, so its dE/d ln V is 0.50 eV and its dE/dP is −26.0 meV per GPa.", "The integral of the spin density's size, which is 0.06 μB per atom, changes by +0.01% when squeezed and by −0.02% when stretched, so d ln m/d ln V is −0.01. The net moment doesn't change.", "A slope of under 1 eV in the volume is within the method's error, so even its sign is unsure.", "The remaining notes are on the crystal's structure and ground state.", "The magnetic order is undecided, since the lowest states are too close to rank with confidence.", "The gap depends on the order: in r²SCAN+rVV10 and on the same k-points, another state, with opposed spins and no net moment, has a gap that is 0.08 eV wider."]}, "run_times": {"this_property": ["r²SCAN+rVV10 relaxation in a fixed cell, 7 runs (40 atoms, 108 k-points, spin-polarised): from 32 s (1 step) to 83 s (6 steps) on 16 vCPUs (AMD EPYC), summing to 6.6 min.", "r²SCAN+rVV10 single point with band energies, 3 runs (40 atoms, 108 k-points, bands at 37 k-points, spin-polarised): 25 to 30 s each on 16 vCPUs (AMD EPYC), summing to 84 s.", "Together these used 2.1 vCPU-hours."]}}